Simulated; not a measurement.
{"formula": "ScZrRuCu", "space_group": "F-43m", "property": "Bader charges", "method": {"name": "r²SCAN, with Bader's analysis of the density", "program": "our DFT code", "known_error": "In our tests on over 100 crystals, our DFT code's and VASP's mean charges of an element differed by 0.01 e in the median, and by about 0.3 e at most, in perchlorates, where our DFT code's match a calculation with all the electrons."}, "notes": ["A Bader charge is not an oxidation state: in a salt it's usually smaller, and in an alloy it also counts how the atoms share the space.", "Our own script averages the atoms' charges, and gives any maximum of the density on a bond between two like atoms of a non-metal or metalloid to those atoms.", "Electrons between the atoms, as in an electride, count as an atom's unless the density has a maximum there."], "structure": {"cell": {"a": 6.479}, "sites": [["Sc", "4a", 0, 0, 0], ["Zr", "4b", 0.5, 0.5, 0.5], ["Ru", "4c", 0.25, 0.25, 0.25], ["Cu", "4d", 0.75, 0.75, 0.75]], "relaxed_in": "r²SCAN", "starting_structure": "a calculated one from the Alexandria database"}, "values": {"mean_charges_e": {"Sc": 1.52, "Zr": 1.44, "Ru": -1.99, "Cu": -0.97}, "mean_basin_volumes_Å3": {"Sc": 10.6, "Zr": 14.4, "Ru": 25.3, "Cu": 17.8}}, "ground_state": {"method": "r²SCAN", "program": "our DFT code", "energy_above_hull_meV_per_atom": 56, "magnetic_order": "none"}, "run_times": {"this_property": ["Our DFT code, r²SCAN single point with Bader charges (4 atoms, 15×15×15 k-mesh): 15 s on 4 vCPUs (Intel Xeon)."]}}